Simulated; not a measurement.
{"formula": "CuPtCrO6", "space_group": "P-31c", "property": "magnetic ground state among collinear orders", "method": {"name": "r²SCAN", "program": "dft", "known_error": "On oxides and halides that come out as metals without a U in our tests, it told rightly whether a magnet has a net moment or is an antiferromagnet in 25 of 44, and gave moments to 32 of 38 that have no magnetic order. Its competing phases and elements may have used any of our builds. Put on one zero, their energies agreed within 0.13 meV per atom in nine of ten, but about one magnetic run in fifty ended in another state."}, "notes": ["The moments are spins alone, and a site's is that within a sphere whose radius is about 0.4 of its atom's shortest bond.", "The values with spin–orbit coupling rest on a further run, with no atom moved and the spins started along c. All the others leave it out.", "r²SCAN binds monovalent Cu in oxides too weakly against divalent Cu and the metal, by about 0.1 eV for each Cu atom in our test against measurement. So it makes Cu₂O unstable against CuO and Cu, though the real one is stable.", "Without a U, r²SCAN can turn an insulating oxide or halide with moments into a metal.", "r²SCAN can give a metal moments that are too large, or that the real one lacks, and can choose the wrong order."], "caution": "Some of these results are doubtful; see the notes after them.", "structure": {"cell": {"a": 4.939, "c": 8.514}, "sites": [["Cu", "2b", 0, 0, 0], ["Pt", "2c", "1/3", "2/3", 0.25], ["Cr", "2d", "2/3", "1/3", 0.25], ["O", "12i", 0.0149, 0.3569, 0.6264]], "relaxed_in": "r²SCAN", "starting_structure": "a calculated one from the Alexandria database"}, "values": {"magnetic_order": "ferrimagnetic", "kind_of_order_is_decided_in_this_method": true, "net_moment_μB_per_formula_unit": 1.0, "magnetisation_T": 0.13, "site_moments_μB": {"Cu": 0.87, "Pt": 0.25, "Cr": -1.46, "O": 0.25}, "spin_polarisation_at_fermi_level_percent": -100, "whole_band_gap_of_the_insulating_spin_eV": 2.18, "with_spin_orbit": {"sizes_of_spin_moments_μB": {"Cu": 0.86, "Pt": 0.23, "Cr": 1.46, "O": 0.24}, "net_spin_moment_μB_per_formula_unit": 0.93}, "without_it_on_the_same_k_points": {"sizes_of_spin_moments_μB": {"Cu": 0.87, "Pt": 0.25, "Cr": 1.46, "O": 0.25}, "net_spin_moment_μB_per_formula_unit": 1.0}, "list_of_orders": [{"order": "the ground state's order (spins opposed in all of the Cr–Cu pairs at 3.56 Å, none of the Cu–Cu pairs at 4.29 Å and none of the Cr–Cr pairs at 5.15 Å)", "energy_meV_per_magnetic_atom": -153}, {"order": "spins opposed in half of the Cr–Cu pairs at 3.56 Å, all of the Cu–Cu pairs at 4.29 Å and none of the Cr–Cr pairs at 5.15 Å", "energy_meV_per_magnetic_atom": -101}, {"order": "spins opposed in 2/3 of the Cr–Cu pairs at 3.56 Å, none of the Cu–Cu pairs at 4.29 Å and 2/3 of the Cr–Cr pairs at 5.15 Å", "energy_meV_per_magnetic_atom": -65}, {"order": "parallel spins (0.7 μB on Cu)", "energy_meV_per_magnetic_atom": 0}]}, "ground_state": {"method": "r²SCAN", "program": "dft", "energy_above_hull_meV_per_atom": 181}, "notes_on_the_results": {"notes": ["By their coarse meshes of k-points, the list's energies can be several meV off.", "The polarisation is averaged over about 0.1 eV, and is negative since it favours the minority spin.", "Spins are opposed in all of the Cr–Cu pairs at 3.56 Å and in none of the Cu–Cu pairs at 4.26 Å.", "This is the lowest state found from 33 collinear starts. The list's distances and energies, per Cu or Cr atom, are from rougher runs with fewer k-points, on the structure relaxed from parallel spins. With the two compared states relaxed and with the full k-points, this state lies 158 meV per Cu or Cr atom below parallel spins. The list leaves out further states, from −63 up.", "It is a half-metal, with its gap in the majority spin."]}}